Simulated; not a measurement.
{"formula": "Cs2PtSb2", "space_group": "Cmcm", "property": "spin–orbit splittings at the band edges", "method": {"name": "r²SCAN with spin–orbit coupling", "program": "dft", "known_error": "In our tests on 11 semiconductors with no atom heavier than tellurium, r²SCAN's split-off energies were typically 5% under the measured ones (in Carrier and Wei, arXiv:cond-mat/0403409), while its gaps are usually too narrow, and its spin splittings have had only one test against measurement (Sakano et al., arXiv:1205.3005)."}, "notes": ["The bands, and so the gap, were made self-consistent with spin–orbit coupling, with no atom moved.", "The crystal has an inversion, which with time reversal keeps every level twofold, so no band's spins are split.", "Coordinates of k are in the reciprocal axes of the conventional cell.", "The remaining notes are on the crystal's structure and ground state.", "Without spin–orbit coupling, a narrow gap in r²SCAN+rVV10 of a compound of Sb, Te, Hg or Tl can be too wide as well as too narrow."], "structure": {"cell": {"a": 7.438, "b": 15.009, "c": 6.873}, "sites": [["Cs", "4c", 0, 0.1972, 0.25], ["Cs", "4c", 0, 0.6042, 0.25], ["Pt", "4a", 0, 0, 0], ["Sb", "8g", 0.1884, 0.9015, 0.25]], "relaxed_in": "r²SCAN+rVV10", "starting_structure": "a calculated one from the Materials Project"}, "values": {"r²SCAN_gap_without_the_coupling_eV": 0.93, "r²SCAN_gap_with_the_coupling_eV": 0.87, "valence_top_at": "near k = (0.47, 0.01, 0)", "conduction_bottom_at": "near k = (0.54, 0.01, 0.33)", "valence_spin_splitting_meV": 0, "valence_spin_splitting_coefficient_α_eV_Å": 0, "conduction_spin_splitting_meV": 0, "conduction_spin_splitting_coefficient_α_eV_Å": 0}, "ground_state": {"method": "r²SCAN+rVV10", "program": "dft", "energy_above_hull_meV_per_atom": 0, "magnetic_order": "none"}, "notes_on_the_results": {"notes": ["Without the coupling, neither edge is a threefold level that lies clear of the other bands, so no split-off energy is given."]}, "run_times": {"this_property": ["r²SCAN single point, 2 runs (10 atoms): 10 s (36 k-points) and 14 s (96 k-points) on 4 vCPUs (AMD EPYC).", "r²SCAN single point with band energies, 2 runs (10 atoms, 72 k-points): 7 s (bands at 50 k-points) and 13 s (bands at 75 k-points) on 16 vCPUs (AMD EPYC).", "r²SCAN single point with band energies (10 atoms, 72 k-points, bands at 40 k-points): 18 s on 4 vCPUs (AMD EPYC).", "r²SCAN+SOC single point with band energies (10 atoms, 48 k-points, with a search for the band edges over many further k-points): 33 s on 16 vCPUs (AMD EPYC).", "Together these used 17 vCPU-minutes."]}}